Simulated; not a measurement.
{"formula": "Ag2Au6Sn", "space_group": "C2/m", "property": "optical response and colour of a metal", "method": {"name": "r²SCAN", "program": "dft", "known_error": "In our tests on 21 metals, its reflectance near 633 nm missed the measured one by 4 percentage points in the median, but by 19 to 28 in copper, TiN and AuAl₂, and in an earlier test by 38 in VN."}, "notes": ["The spectrum is that of independent particles, without local fields or spin–orbit coupling. The free electrons' damping isn't calculated, but taken as 0.1 eV. The transitions between bands are smeared by 0.1 eV, and their lifetimes, which would smooth peaks and dips, are left out.", "A reflectance is a flat surface's at normal incidence, and the colour is that of its mirror reflection in daylight. They and ε are means over polarisations. The film is free-standing and has that mean ε, and the sunlight is AM1.5G. The sphere is far smaller than the wavelength, and a value for a range is a mean over photon energy.", "r²SCAN puts the filled d bands of Ag and Au too high, so any transitions from them begin too low, in a true metal by some tenths of an eV.", "The lowest plasmon is taken as the first energy at which ε₁ rises through zero with an ε₂ under 2, or under 5 if that zero is sharp."], "values": {"unscreened_plasma_energy_of_free_electrons_eV": 6.4, "least_unscreened_plasma_energy_over_polarisations_eV": 5.82, "polarisation_of_plasmon_and_onset": "in the direction in which the crystal conducts best", "lowest_plasmon_eV": null, "interband_onset_eV": null, "reflectance_percent": {"450 nm": 58, "550 nm": 75, "633 nm": 78, "650 nm": 78}, "permittivity_at_633_nm": {"ε1": -19, "ε2": 14}, "interband_ε2": {"0.5 eV": 99, "0.75 eV": 62, "1 eV": 40, "1.25 eV": 28, "1.5 eV": 21, "2 eV": 12, "3 eV": 7.8, "5 eV": 4.9}, "plasmonic_quality_−ε1/ε2_at_633_nm": 1.4, "colour_CIELAB": {"L*": 89, "a*": -1, "b*": 13, "C*": 13}, "sunlight_absorbed_by_an_opaque_piece_percent": 24, "daylight_through_a_10_nm_film_percent": 33, "width_of_hyperbolic_range_eV": 0.0, "absorption_of_a_small_sphere_in_water_um2_per_um3": {"400 to 700 nm": 22, "700 to 1350 nm": 2.9}, "mean_interband_ε2_from_800_to_2500_nm": 46}, "structure": {"cell": {"a": 5.002, "b": 15.079, "c": 4.994, "beta": 119.03}, "sites": [["Ag", "4g", 0, 0.1692, 0], ["Au", "4i", 0.3319, 0, 0.1663], ["Au", "8j", 0.1659, 0.3316, 0.3338], ["Sn", "2c", 0, 0, 0.5]], "relaxed_in": "r²SCAN", "starting_structure": "a calculated one from the Alexandria database"}, "ground_state": {"method": "r²SCAN", "program": "dft", "energy_above_hull_meV_per_atom": 54, "magnetic_order": "none"}, "notes_on_the_results": {"notes": ["The free electrons' plasma energy is 6.40 eV (6.8 at 18° from c, 6.6 at 11° from a and 5.8 along b). The plasmon is given for light polarised in the direction in which the crystal conducts best. That polarisation's ε₁ first rises through zero at 8.78 eV, but with an ε₂ of 2.7 that is too damped to count as a plasmon. With such a loss a zero counts only if its width is under a fifth of its energy, and this one's width is more than that energy. That polarisation has no plasmon up to 22 eV.", "For light polarised in the direction in which the crystal conducts best, the ε₂ of the transitions between bands is already over 1 at 0.3 eV, the lowest energy that is looked at, so no onset is given.", "At 633 nm, depending on the polarisation, the reflectance runs from 74 to 80%, a contrast of 6 points.", "The absorption of a small sphere of it in water has no strong, clear peak between 0.5 and 5 eV, but rises to 82 μm² per μm³ by 5 eV. The sphere's plasmon needs ε₁ near −3.5 and a small ε₂.", "From 6.40 eV to 6.60 eV, ε₁ is negative for one polarisation and positive for another. But to count as hyperbolic it has to be larger in size than ε₂ in both, and no such range is 0.05 eV wide. Within that stretch it comes nearest at 6.52 eV, where ε is −0.41 + 4.2i at 27° from a and 0.03 + 4.5i at 56° from c.", "The remaining notes are on the crystal's structure and ground state.", "Another structure of this formula, one from Alexandria in space group C2/m too but with its atoms arranged differently, lies 9 meV per atom below the crystal."]}, "run_times": {"this_property": ["r²SCAN single point with independent-particle optics (9 atoms, 375 k-points, 134 bands, k·p interpolation between the k-points): 3.7 min on 4 vCPUs (Intel Xeon)."]}}